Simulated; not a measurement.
{"formula": "Hf2AlSi2", "space_group": "Immm", "property": "dilute substitutional solute", "of": {"solute": "As"}, "method": {"name": "r²SCAN supercell, relaxed in a fixed cell and corrected for its strain", "program": "dft", "known_error": "In pure non-magnetic metals, plain r²SCAN missed 22 measured heats of solution by 0.13 eV on average and up to 0.5, 32 changes of volume by 0.6 Å³ and up to 3.8, with transition metals' the worst, and 18 bindings with a vacancy by 0.07 eV and up to 0.2, and all three heats at saturation were 0.3 to 0.7 eV too high; no compound was checked."}, "notes": ["One atom of As took the place of one of Si or Al or Hf in a supercell of 60 atoms that repeats every 9.5 Å, and the atoms were relaxed in the fixed cell. Each of three unlike sites was calculated.", "The values leave out spin–orbit coupling."], "caution": "Some of these results are doubtful; see the notes after them.", "values": {"replaces": "Si", "heat_of_solution_from_its_element_eV": 0.54, "chemical_potential_of_the_replaced_atom_for_that_heat_from_its_element_eV": 0.0, "heat_of_solution_at_saturation_eV": 1.78, "change_of_volume_Å3_per_solute_atom": 2.3}, "structure": {"cell": {"a": 3.844, "b": 5.566, "c": 7.751}, "sites": [["Hf", "4i", 0, 0, 0.2915], ["Al", "2b", 0, 0.5, 0.5], ["Si", "4g", 0, 0.2867, 0]], "relaxed_in": "r²SCAN", "starting_structure": "a calculated one from the Alexandria database"}, "ground_state": {"method": "r²SCAN", "program": "dft", "energy_above_hull_meV_per_atom": 15, "magnetic_order": "none"}, "notes_on_the_results": {"notes": ["Its heat of solution on Si is 0.54 eV, counted from black As (space group Cmce, not its usual form). That is for the growth of the host that favours the solute most, with a chemical potential, counted from the element at 0 K, of 0.00 eV for Si, in equilibrium with elemental Si. The heat would be 1.70 eV on Al and 2.08 eV on Hf, in the growth that favours each. At saturation the heat on Si is 1.78 eV, with chemical potentials, counted from the elements at 0 K, of −1.24 eV for As and 0.00 eV for Si, in equilibrium with elemental Si, solid HfAl₃ from the Materials Project, solid HfSi from the Materials Project and solid AlAs from the Materials Project. The higher the heat at saturation, the less dissolves.", "With the As on Si, relaxing moves the nearest atoms: 1 Si by 0.09 Å outwards; 2 Al by 0.08 Å outwards; 6 Hf by 0.02 Å outwards on average. The As stays on the site, and as nearest neighbours has 1 Si at 2.47 Å, 2 Al at 2.58 Å and 6 Hf at 2.76 to 2.81 Å. By the cell's stress and the host's bulk modulus, each atom of As would swell the crystal by 2.3 Å³, or 14% of a mean atom's volume. This state has no moments, and no run started with one on the solute.", "On Al the As would change the volume by +3.6 Å³, and has 4 Si at 2.57 Å and 4 Hf at 2.91 Å. On Hf it would change the volume by +6.4 Å³, ends 0.84 Å off the site, and has 3 Si at 2.41 to 2.72 Å, 2 Hf at 2.78 Å and 3 Al at 2.79 to 2.86 Å.", "No site between the atoms was calculated. Each cell was relaxed again after the As had been pushed 0.3 Å off its place, so that no symmetry could hold it. That lowered the cell's energy by 0.54 eV for the lone As on Hf, and the results above are for that form. A lower form may still have been missed. Zero-point motion and the entropy of vibrations are left out."]}, "run_times": {"this_property": ["Choice of a supercell: 2 s on 16 vCPUs (AMD EPYC).", "r²SCAN single point, 3 runs (5 atoms, 1,728 k-points): 14 to 28 s each on 4 vCPUs (Intel Xeon), summing to 69 s.", "r²SCAN single point, 5 runs (60 atoms, 144 k-points): 93 s to 12 min each on 16 vCPUs (Intel Xeon), summing to 31 min.", "r²SCAN relaxation in a fixed cell, 11 runs (60 atoms, 16 k-points): from 26 s (4 steps) to 1.9 min (5 steps) on 16 vCPUs, summing to 13 min.", "Together these used 12 vCPU-hours.", "Its runs, timed or not, include those on the perfect crystal, but not any shared ones behind its elements' energies and its competing phases."]}}